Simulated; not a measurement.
{"formula": "RbCaH3", "space_group": "Pm-3m", "property": "relaxed structure and formation energy", "method": {"name": "r²SCAN", "program": "dft", "known_error": "On compounds other than oxides and halides in our tests, it missed measured formation enthalpies by 0.06 eV per atom and volumes by 1.6% on average. Its competing phases and elements may have used any of our builds. Put on one zero, their energies agreed within 0.13 meV per atom in nine of ten, but about one magnetic run in fifty ended in another state."}, "notes": ["A learned potential took the relaxation's first steps, and DFT finished it. No distortion of lower symmetry was looked for, except any that an order of spins or orbitals brings, so the crystal may be unstable against one.", "The hull is built from a list of measured and predicted phases of these elements, in the same method. Most of those were relaxed by a learned potential and then loosely by DFT, which in a few left the potential's cell as it was.", "The formation energy leaves out zero-point energy, which matters with so much hydrogen.", "The formation energy is relative to bcc Rb, fcc Ca and H₂ molecules.", "Our list of phases has no other structure of this formula, so none was compared.", "The gap in r²SCAN is typically 20 to 30% too narrow, by our tests."], "values": {"formation_energy_eV_per_atom": -0.497, "energy_above_hull_meV_per_atom": 9, "cohesive_energy_eV_per_atom": 2.46, "band_gap_eV": 3.77, "gap_is_direct": true, "least_direct_gap_eV": 3.77, "density_g_per_cm3": 2.32, "volume_Å3_per_atom": 18.4, "magnetic_order": "none", "dimensions_of_bonding": 3, "is_polar": false, "nearest_neighbours_Å": {"Ca–H": 2.26, "Rb–H": 3.19}, "neighbours": {"Rb": "12 H at 3.19 Å [RbH₁₂ cuboctahedron]", "Ca": "6 H at 2.26 Å [CaH₆ octahedron]", "H": "2 Ca at 2.26 Å (180° apart) and 4 Rb at 3.19 Å"}, "shortest_distances_of_other_pairs_Å": {"Rb–Ca": 3.91}, "lowest_mixture_of_other_formulas": [{"formula": "CaH2", "space_group": "Pnma", "share_of_atoms": 0.6, "formation_energy_eV_per_atom": -0.673, "structure_is_from": "the Materials Project"}, {"formula": "RbH", "space_group": "Fm-3m", "share_of_atoms": 0.4, "formation_energy_eV_per_atom": -0.257, "structure_is_from": "the Materials Project"}], "energy_above_that_mixture_meV_per_atom": 9}, "measured": ["Measured at an unlisted temperature: a = 4.547 Å (Comptes Rendus Hebdomadaires des Seances de l'Academie des Sciences, Serie 2 306, 963, 1988; COD 1538967). The relaxed volume is 2.1% smaller.", "Measured: volume 18.80 Å³/atom (diffraction)."], "structure": {"cell": {"a": 4.515}, "sites": [["Rb", "1a", 0, 0, 0], ["Ca", "1b", 0.5, 0.5, 0.5], ["H", "3c", 0, 0.5, 0.5]], "relaxed_in": "r²SCAN", "before_relaxation": {"source": "a measured one from the Crystallography Open Database", "space_group": "Pm-3m", "cell": {"a": 4.547}, "sites": [["Rb", "1a", 0, 0, 0], ["Ca", "1b", 0.5, 0.5, 0.5], ["H", "3c", 0, 0.5, 0.5]]}}, "notes_on_the_results": {"notes": ["Through its 6 H, Ca shares corners with 6 Ca (Ca–H–Ca 180°). That count leaves out Rb.", "The relaxed crystal is itself among the listed phases, one from the Materials Project, and the Materials Project or the COD lists a sample in its space group.", "No moments survive from a start with parallel spins.", "The band gap is direct, at M."]}, "run_times": {"relaxation_and_ground_state": ["r²SCAN single point, 2 runs (5 atoms): 5 s (5×5×5 k-mesh, spin-polarised) and 6 s (500 k-points) on 4 vCPUs (AMD EPYC).", "r²SCAN relaxation (5 atoms, 5×5×5 k-mesh, 2 steps): 10 s on 4 vCPUs (AMD EPYC).", "r²SCAN single point with band energies, 3 runs (5 atoms, 5×5×5 k-mesh): from 5 s (bands at 23 k-points) to 6 s (bands at 19 k-points) on 4 vCPUs (AMD EPYC), summing to 17 s.", "Together these used 2.5 vCPU-minutes."]}}